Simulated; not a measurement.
{"formula": "AgAsS2O8", "space_group": "R-3", "property": "lattice thermal conductivity", "of": {"temperature_K": 300}, "method": {"name": "harmonic phonons by finite displacements in r²SCAN", "program": "Our DFT code for the forces and phonopy 4.13 for the interpolation, with our own scripts for the force constants and sums", "known_error": "In our tests of r²SCAN, 11 of 136 crystals with a measured structure had an imaginary mode, and in 7 crystals whose lowest mode was at 20i to 73i cm⁻¹, VASP's lay within 9 cm⁻¹ of it."}, "notes": ["Wavevectors q are in the reciprocal axes of the conventional cell.", "The remaining notes are on the crystal's structure and ground state.", "r²SCAN puts Cu's and Ag's filled d levels too high, so such a compound's gap is typically 0.8 to 1.5 eV too narrow, and can close."], "caution": "Some of these results are doubtful; see the notes after them.", "structure": {"cell": {"a": 4.82, "c": 21.869}, "sites": [["Ag", "3a", 0, 0, 0], ["As", "3b", 0, 0, 0.5], ["S", "6c", 0, 0, 0.2491], ["O", "6c", 0, 0, 0.3154], ["O", "18f", 0.002, 0.2925, 0.2255]], "relaxed_in": "r²SCAN", "starting_structure": "a calculated one from the Alexandria database"}, "values": {"conductivity_W_per_m_K": null}, "ground_state": {"method": "r²SCAN", "program": "our DFT code", "energy_above_hull_meV_per_atom": 73, "magnetic_order": "none"}, "notes_on_the_results": {"notes": ["No conductivity was calculated, since the Boltzmann equation needs every phonon to be real.", "There are imaginary modes at 4 of the 4 wavevectors that were calculated. The lowest calculated mode is 161i cm⁻¹ at q = (1/2, 0, 1/2). It has 75% of its kinetic energy on O and 20% on As. O moves furthest. So the crystal would distort at 0 K, unless zero-point motion prevents it. Heat can make such a structure stable, which harmonic phonons can't show."]}, "run_times": {"this_property": ["Our DFT code, r²SCAN single point, 15 runs (12 atoms, 128 k-points): 13 to 25 s each on 4 vCPUs, summing to 4.8 min.", "Our DFT code, r²SCAN single point, 45 runs (24 atoms, 64 k-points): 9 to 19 s each on 16 vCPUs (AMD EPYC), summing to 10 min.", "Our DFT code, r²SCAN DFPT permittivity and Born charges with their ground state (12 atoms, 81 k-points, further k-points of its own for the field's response): 10 s on 16 vCPUs (AMD EPYC).", "phonopy, phonon spectrum and thermal properties from given force constants (12 atoms): 18 s on 4 vCPUs (Intel Xeon).", "phonopy, phonon density of states from given force constants (12 atoms): 8 s on 4 vCPUs (Intel Xeon).", "Together these used 3.1 vCPU-hours."]}}